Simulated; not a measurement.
{"formula": "ScCo2Sn", "space_group": "Fm-3m", "property": "magnetic moments under pressure", "method": {"name": "r²SCAN, from cells of slightly less and more volume with the shape and atoms relaxed, at 0 K", "program": "dft", "known_error": "In our tests of r²SCAN on three strongly magnetic metals, the net moment's fall with pressure was within 12% of the measured one in two of them, but three times too small in YFe₂, and in 29 crystals whose d ln m/d ln V was 1 or more, another meta-GGA found no magnetic order in half, and typically differed by a factor of two in the rest."}, "notes": ["The values leave out spin–orbit coupling.", "The remaining notes are on the crystal's structure and ground state.", "r²SCAN can give a metal moments that are too large, or that the real one lacks, and can choose the wrong order."], "caution": "The crystal's structure or ground state is in some doubt; see the notes after the results.", "values": {"log_moment_slope_with_log_volume": 1.52, "hydrostatic_bulk_modulus_GPa": 126}, "structure": {"cell": {"a": 6.218}, "sites": [["Sc", "4a", 0, 0, 0], ["Co", "8c", 0.25, 0.25, 0.25], ["Sn", "4b", 0.5, 0.5, 0.5]], "relaxed_in": "r²SCAN", "starting_structure": "a measured one from the Crystallography Open Database"}, "ground_state": {"method": "r²SCAN", "program": "dft", "energy_above_hull_meV_per_atom": 0, "magnetic_order": "antiferromagnetic"}, "notes_on_the_results": {"notes": ["With 2% less and more volume (steps of 0.02 in ln V), and the shape and atoms relaxed, in the same magnetic order, the pressure changes by +2.64 and −2.40 GPa, which is a bulk modulus of 126 GPa.", "The integral of the spin density's size, which is 0.76 μB per atom, changes by −3.06% when squeezed and by +3.01% when stretched, so d ln m/d ln V is 1.52.", "The remaining notes are on the crystal's structure and ground state.", "In its magnetic order, a distortion strains the crystal by up to 2.1%, which is averaged out in the structure that is given."]}, "run_times": {"this_property": ["r²SCAN relaxation in a fixed cell, 5 runs (8 atoms, 720 k-points, spin-polarised, 1 step): 32 to 36 s each on 16 vCPUs (AMD EPYC), summing to 2.8 min."]}}